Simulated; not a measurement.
{"formula": "Ba6Ir5O16", "space_group": "Cmce", "property": "relaxed structure and formation energy", "method": {"name": "r²SCAN", "program": "our DFT code", "known_error": "On oxides and halides in our tests, it missed measured formation enthalpies by 0.07 eV per atom and volumes by 1% on average. Its competing phases and elements may have used any of our builds. Put on one zero, their energies agreed within 0.13 meV per atom in nine of ten, but about one magnetic run in fifty ended in another state."}, "notes": ["A learned potential took the relaxation's first steps, and DFT finished it. No distortion of lower symmetry was looked for, except any that an order of spins or orbitals brings, so the crystal may be unstable against one.", "The values with spin–orbit coupling rest on a further run, with no atom moved and the spins started along c. All the others leave it out. In our tests on six compounds, our DFT code and VASP differed by 0.01 eV per atom on average in the coupling's effect on the formation energy.", "The hull is built from a list of measured and predicted phases of these elements, in the same method. Most of those were relaxed by a learned potential and then loosely by DFT, which in a few left the potential's cell as it was.", "In our tests the cohesive energies of 22 transition metals missed by 0.4 eV per atom on average, and a compound carries its elements' errors in proportion.", "The states at the Fermi level are averaged over about 0.1 eV.", "A label such as Ba1 counts that element's sites, in the structure's order.", "The formation energy is relative to bcc Ba, fcc Ir and O₂ molecules.", "Without a U, r²SCAN can turn an insulating oxide or halide with moments into a metal.", "r²SCAN can give a metal moments that are too large, or that the real one lacks, and can choose the wrong order."], "caution": "Some of these results are doubtful; see the notes after them.", "values": {"formation_energy_eV_per_atom": -1.919, "energy_above_hull_meV_per_atom": 0, "cohesive_energy_eV_per_atom": 5.37, "band_gap_eV": 0.0, "states_at_fermi_level_per_eV_per_atom": 0.27, "unenhanced_sommerfeld_coefficient_mJ_per_K2_per_mol_of_atoms": 0.63, "density_g_per_cm3": 8.43, "volume_Å3_per_atom": 14.89, "magnetic_order": "ferromagnetic", "kind_of_order_is_decided_in_this_method": false, "net_moment_μB_per_formula_unit": 0.99, "formation_energy_with_spin_orbit_eV_per_atom": -1.935, "band_gap_with_spin_orbit_eV": 0.0, "states_at_fermi_level_with_spin_orbit_per_eV_per_atom": 0.38, "dimensions_of_bonding": 3, "is_polar": false, "nearest_neighbours_Å": {"Ir–O": 1.96, "Ba–O": 2.59}, "neighbours": {"Ba1": "10 O at 2.59 to 2.96 Å", "Ba2": "10 O at 2.73 to 3.00 Å [1 more O at 3.58 Å]", "Ba3": "12 O (9 at 2.73 to 3.01 and 3 at 3.50 to 3.55 Å) and 3 Ir (1 at 3.42 and 2 at 3.48 Å) [distorted BaO₁₂ anticuboctahedron]", "Ir1": "6 O (4 at 2.04 and 2 at 2.05 Å) [IrO₆ octahedron, angles 82 to 98°]", "Ir2": "6 O at 2.02 to 2.06 Å and 1 Ir at 2.51 Å [IrO₆ octahedron, angles 81 to 98°]", "Ir3": "6 O at 1.96 to 2.11 Å and 1 Ir at 2.51 Å [IrO₆ octahedron, angles 83 to 95°]", "O1": "2 Ir at 1.98 Å (179° apart) and 4 Ba (2 at 2.91 and 2 at 2.96 Å)", "O2 and O6": "2 Ir at 2.03 to 2.11 Å (74 to 79° apart) and 4 Ba at 2.73 to 3.01 Å", "O3": "1 Ir at 1.96 Å and 4 Ba (1 at 2.59, 2 at 2.92 and 1 at 3.00 Å)", "O4": "2 Ir at 2.02 and 2.05 Å (79° apart) and 3 Ba (1 at 2.73 and 2 at 2.93 Å)", "O5": "2 Ir at 2.01 and 2.04 Å (76° apart) and 4 Ba (3 at 2.74 to 2.84 and 1 at 3.50 Å)"}, "shortest_distances_of_other_pairs_Å": {"Ba–Ir": 3.39, "Ba–Ba": 3.89}, "lowest_mixture_of_other_formulas": [{"formula": "Ba7Ir6O19", "space_group": "C2/m", "share_of_atoms": 0.79, "formation_energy_eV_per_atom": -1.903, "structure_is_from": "the Materials Project"}, {"formula": "Ba4Ir3O10", "space_group": "Cmce", "share_of_atoms": 0.21, "formation_energy_eV_per_atom": -1.971, "structure_is_from": "the Materials Project"}], "energy_above_that_mixture_meV_per_atom": -2}, "structure": {"cell": {"a": 5.773, "b": 13.265, "c": 21.007}, "sites": [["Ba", "8f", 0, 0.0902, 0.3235], ["Ba", "8f", 0, 0.1139, 0.8319], ["Ba", "8f", 0, 0.1425, 0.5219], ["Ir", "4a", 0, 0, 0], ["Ir", "8f", 0, 0.1265, 0.0946], ["Ir", "8f", 0, 0.2483, 0.1857], ["O", "8e", 0.25, 0.2467, 0.25], ["O", "8f", 0, 0.0894, 0.1897], ["O", "8f", 0, 0.1043, 0.6891], ["O", "8f", 0, 0.1549, 0.0002], ["O", "16g", 0.2297, 0.2393, 0.1142], ["O", "16g", 0.2323, 0.0171, 0.0725]], "relaxed_in": "r²SCAN", "before_relaxation": {"source": "a guess, made by putting other elements into another crystal's structure, and relaxing or resizing it with learned potentials", "space_group": "Cmc2_1", "cell": {"a": 5.824, "b": 13.368, "c": 20.887}, "sites": [["Ba", "4a", 0, 0.1084, 0], ["Ba", "4a", 0, 0.1359, 0.3087], ["Ba", "4a", 0, 0.1587, 0.8003], ["Ba", "4a", 0, 0.3419, 0.1532], ["Ba", "4a", 0, 0.3639, 0.6458], ["Ba", "4a", 0, 0.3907, 0.9529], ["Ir", "4a", 0, 0.002, 0.6624], ["Ir", "4a", 0, 0.1202, 0.572], ["Ir", "4a", 0, 0.2518, 0.4753], ["Ir", "4a", 0, 0.3784, 0.3821], ["Ir", "4a", 0, 0.4975, 0.2912], ["O", "4a", 0, 0.0993, 0.4777], ["O", "4a", 0, 0.1443, 0.1635], ["O", "4a", 0, 0.1593, 0.668], ["O", "4a", 0, 0.3401, 0.2857], ["O", "4a", 0, 0.3563, 0.7908], ["O", "4a", 0, 0.4053, 0.4761], ["O", "8b", 0.2259, 0.2288, 0.5478], ["O", "8b", 0.2323, 0.4898, 0.3625], ["O", "8b", 0.2331, 0.0083, 0.5912], ["O", "8b", 0.2351, 0.2716, 0.4036], ["O", "8b", 0.2493, 0.0003, 0.727]]}}, "notes_on_the_results": {"notes": ["The crystal's relaxation began in space group Cmc2_1 with 54 atoms in the primitive cell, and ended within 0.03 Å of the higher symmetry of space group Cmce.", "Through its 10 O, Ba1 shares faces with 7 Ba and 5 Ir, an edge with 1 Ba, and corners with 6 Ba and 4 Ir. Through its 10 O, Ba2 shares faces with 7 Ba and 4 Ir, edges with 2 Ba and 1 Ir, and corners with 7 Ba and 3 Ir. Through its 12 O, Ba3 shares faces with 7 Ba and 6 Ir, an edge with 1 Ba, and corners with 7 Ba and 5 Ir. Through its 6 O, Ir1 shares faces with 4 Ba and 2 Ir, edges with 2 Ba, and corners with 6 Ba. Through its 6 O, Ir2 shares faces with 6 Ba and 2 Ir, and corners with 5 Ba. Through its 6 O, Ir3 shares faces with 7 Ba and 1 Ir, and corners with 4 Ba and 2 Ir (Ir–O–Ir 179°).", "No other structure of this formula was found to lie lower.", "The magnetic order is undecided, since the lowest states are too close to rank with confidence.", "Its Fermi level lies about 0.5 eV below a gap of about 0.3 eV, with 6 holes between them for every 54 atoms."]}, "run_times": {"relaxation_and_ground_state": ["The learned potential PET-MAD, first guess at the structure, which DFT may not use (54 atoms): 22 s on 4 vCPUs (Intel Xeon).", "Our DFT code, r²SCAN single point, 15 runs: from 31 s (54 atoms, 40 k-points, light settings) to 1.8 min (108 atoms, 20 k-points, spin-polarised, light settings) on 16 vCPUs, summing to 18 min.", "Our DFT code, r²SCAN relaxation, 5 runs (54 atoms): from 2.4 min (54 k-points, 9 steps) to 9.1 min (54 k-points, spin-polarised, 8 steps) on 16 vCPUs (AMD EPYC), summing to 23 min.", "Our DFT code, r²SCAN single point (108 atoms, 24 k-points, spin-polarised, light settings): 19 min on 16 vCPUs (AMD EPYC).", "Our DFT code, r²SCAN single point with band energies, 2 runs (54 atoms, 120 k-points, spin-polarised): 3.6 min (bands at 25 k-points) and 5.2 min (bands at 84 k-points) on 16 vCPUs (AMD EPYC).", "Our DFT code, r²SCAN single point with density of states (54 atoms, 30 k-points, 240-point k-mesh for the density of states, spin-polarised): 3.0 min on 16 vCPUs (AMD EPYC).", "Our DFT code, r²SCAN+SOC single point with density of states (54 atoms, 30 k-points, 240-point k-mesh for the density of states): 67 min on 16 vCPUs (AMD EPYC).", "Our DFT code, r²SCAN+SOC single point with density of states (54 atoms, 30 k-points, 240-point k-mesh for the density of states): 6.7 min on 16 vCPUs (AMD EPYC).", "Together these used 39 vCPU-hours."]}}